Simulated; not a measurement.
{"fragment": "C2H4", "formula": "C2H4", "face": "W(110)", "about": "Part of a network of reactions for the thermal atomic layer deposition of W on itself. The slab was cut from the crystal at rev-vdW-DF2's lattice (a = 3.172 Å), and is 6.7 Å thick, with its lowest 50% of atoms held. In rev-vdW-DF2's tests of this slab with Cl, CO and an adatom, a finer k-mesh than the energies' moved an energy of adsorption by up to 0.04 eV (2.1%), a wider cell (where the site was the same) by 0.010 eV (0.5%), and more held layers by 0.02 eV (0.8%), where the percentages are of those energies' mean size.", "method": "Plane-wave PAW DFT. rev-vdW-DF2 made the structures and vibrations, from starts that learned potentials proposed, and r²SCAN+rVV10, optB88-vdW and RPBE are single points on those structures. optB88-vdW is close kin to rev-vdW-DF2, so their agreement shows little, and RPBE has no dispersion, so it binds large fragments too weakly. A star marks what is adsorbed. Each fragment is alone in its cell on a clean face, where a film that grows is crowded and rough. Energies are electronic, with no zero-point energy unless they say so. The slab is W64, with its lowest 32 atoms held, in a cell of 1.14 nm² by 22.5 Å, with a dipole correction. Its k-mesh is 3×3 for structures and 3×3 for energies, which are extrapolated from a Gaussian smearing of 0.2 eV. Each energy had a search for lower electronic states. rev-vdW-DF2's also tested for a magnet, and the other methods have spin only where it found one. Free molecules and solids were relaxed in rev-vdW-DF2 too, in cells and meshes of their own, and each method has one cutoff for them and the slab. Atoms count as bonded within 1.22 times the sum of their covalent radii plus 0.1 Å, and hollows of different stacking aren't told apart. Wavenumbers are with the slab held still, so by the reduced mass the stretch of a bond to one of its atoms is too low, by up to about half where that atom is much the lighter.", "search": "The learned potential PET-MAD relaxed 40 starts, which were made by docking it at random sites. It then tried 16 changes to the lowest. Another learned potential relaxed 96 more starts. DFT relaxed 5 of the proposed structures.", "known_errors": ["Against 9 binding energies of H, O and small molecules on Ru, Rh and Ir, derived from measurements, the mean absolute error was 0.33 eV (29% of the mean size) in rev-vdW-DF2, 0.49 (43%) in r²SCAN+rVV10, 0.33 (29%) in optB88-vdW and 0.29 (25%) in RPBE. In rev-vdW-DF2, all of them were too strong. RPBE's error is mostly that of NH₃ and two alkanes, which it binds too weakly or not at all. In rev-vdW-DF2, 7 differences between them of over 0.2 eV (0.61 on average) were 25% off, and 100% had the right sign. So rev-vdW-DF2 missed our pass mark (0.2 eV and 25%, with differences under 50% off and 85% right in sign). Trends between faces are barely tested. No measured case had a halogen, a precursor or a large ligand, or was on Mo or a compound.", "A random 75 early fragments were searched again, about three times as hard and from another seed. In rev-vdW-DF2 that found a state over 0.1 eV lower (3% of a mean formation energy) in 6 of them, by at most 0.8 eV. The larger ones among them had had about 50 to 65 starts on PET-MAD, where later ones have 112."], "adsorption_energy_eV": {"reaction": "C2H4(g) → C2H4*", "rev-vdW-DF2": -1.88, "r²SCAN+rVV10": -2.23, "optB88-vdW": -1.7, "RPBE": -1.05, "range": "1.18 eV, 69% of their mean size (0.53 eV without RPBE)", "signs": "agree"}, "formation_energy_eV": {"reaction": "2 CH4(g) → C2H4* + 2 H2(g)", "rev-vdW-DF2": 0.48, "r²SCAN+rVV10": 0.38, "optB88-vdW": 0.61, "RPBE": 1.37, "range": "0.99 eV, 139% of their mean size (0.23 eV without RPBE)", "signs": "agree"}, "desorption": {"about": "Whole, by detailed balance with an ideal gas, assuming that every collision sticks with no barrier, on 15 sites a nm². It may react sooner. The adsorbate's atoms vibrate harmonically on a rigid slab, with imaginary modes and those under 50 cm⁻¹ raised to that, which understates the entropy of what is loosely bound.", "°C": [200, 300, 400], "rev-vdW-DF2_zero_point_change_on_adsorbing_eV": -0.04, "free_energy_of_adsorption_at_10_Pa_eV": {"rev-vdW-DF2": [-0.69, -0.43, -0.17], "r²SCAN+rVV10": [-1.04, -0.78, -0.53], "optB88-vdW": [-0.51, -0.25, 0.0], "RPBE": [0.14, 0.4, 0.65]}, "log10_rate_constant_per_s": {"rev-vdW-DF2": [-3.1, 0.4, 2.8], "r²SCAN+rVV10": [-6.9, -2.7, 0.2], "optB88-vdW": [-1.3, 1.9, 4.1], "RPBE": [5.6, 7.6, 9.0], "range": [12.5, 10.3, 8.8], "range_without_RPBE": [5.6, 4.6, 3.9]}}, "in_rev-vdW-DF2": {"bonded": "C to 3 W; H to 1 W (×2); C to 2 W", "bonds_to_the_slab_Å": {"C1–W(s)": [2.35, 2.44, 2.47], "H2–W(s)": [2.02], "C4–W(s)": [2.18, 2.48], "H6–W(s)": [2.15]}, "own_bonds_Å": {"C1–H2": 1.17, "C1–H3": 1.11, "C1–C4": 1.52, "C4–H5": 1.1, "C4–H6": 1.14}, "bader_charge_e": -0.82, "bader_charges_e": {"C1": -0.48, "H2": -0.03, "H3": 0.06, "C4": -0.4, "H5": 0.06, "H6": -0.02}, "work_function_eV": {"clean": 5.02, "with_it": 4.57}, "d_band_centre_of_the_bonded_atoms_when_clean_eV": 0.0, "largest_move_of_a_slab_atom_Å": 0.09, "wavenumbers_cm-1": "191 221 297 375 479 525 631 856 928 1015 1063 1097 1350 1392 2249 2533 2920 2984", "poses_and_their_eV_above_it_on_the_structures_mesh": [["C to 3 W; H to 1 W (×2); C to 2 W", 0.0], ["C to 2 W (×2); H to 1 W (×2)", 0.07], ["C to 1 W; C to 3 W; H to 1 W (×2)", 0.16], ["C to 2 W (×2)", 0.28], ["C to 1 W; C to 3 W", 0.29]], "structure_Å": "C1 0.00 0.00 1.75; H2 0.87 0.75 1.96; H3 -0.76 0.31 2.49; C4 0.55 -1.40 1.91; H5 0.12 -2.04 2.70; H6 1.67 -1.38 2.13; W(s) -0.57 -1.71 0.06; W(s) -1.50 0.86 0.04; W(s) 1.26 0.92 -0.01; W(s) 2.18 -1.76 0.07"}, "run_times": ["a search for a fragment's poses with the learned potential PET-MAD (70 atoms): 74 s on 16 vCPUs (AMD EPYC).", "relaxations with a learned potential, and not DFT (70 atoms): 9 s on one shared H100.", "rev-vdW-DF2 relaxation of a slab, 6 runs (64 to 70 atoms): 78 to 191 s each on 16 vCPUs (AMD EPYC, Intel Xeon).", "rev-vdW-DF2 single point on a slab, with a search for lower electronic states, 4 runs (64 to 70 atoms): 35 to 1,031 s each on 16 vCPUs (AMD EPYC, Intel Xeon).", "r²SCAN+rVV10 single point on a slab, with a search for lower electronic states, 2 runs (64 to 70 atoms): 189 to 196 s each on 16 vCPUs (AMD EPYC, Intel Xeon).", "optB88-vdW single point on a slab, with a search for lower electronic states, 2 runs (64 to 70 atoms): 51 to 75 s each on 16 vCPUs (AMD EPYC).", "RPBE single point on a slab, with a search for lower electronic states, 2 runs (64 to 70 atoms): 36 to 120 s each on 16 vCPUs (AMD EPYC, Intel Xeon).", "rev-vdW-DF2 force constants of an adsorbate by finite differences in the DFT code (70 atoms): 1,918 s on 16 vCPUs (Intel Xeon)."]}